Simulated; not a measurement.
{"formula": "C15H6BrNO3", "space_group": "P-1", "property": "refractive index and optical absorption", "method": {"name": "r²SCAN+rVV10 by independent particles, moved to HSE06's gap, without excitons, local fields, phonons or spin–orbit coupling", "program": "dft", "known_error": "In our tests on three crystals of molecules or rare-gas atoms the refractive index was 6 to 9% too high, partly because their relaxed cells are denser than the measured ones."}, "notes": ["Local fields, which are strong in a molecule or a molecular ion, would lower the index most along its bonds, and can halve the birefringence, though they hardly changed a carbonate's.", "The onsets rest on HSE06's gap, which is too narrow in such crystals, and leave out excitons, which lower a real edge and so take back much of that error, or reverse it. In our two tests, that gap lay 0.3 and 0.4 eV above the measured edge of absorption.", "Coordinates of k are in the reciprocal axes of the conventional cell."], "caution": "The crystal's structure or ground state is in some doubt; see the notes after the results.", "structure": {"cell": {"a": 5.694, "b": 8.803, "c": 12.822, "alpha": 69.47, "beta": 77.56, "gamma": 78.84}, "sites": [["C", "2i", 0.0351, 0.2481, 0.3324], ["C", "2i", 0.0578, 0.268, 0.1372], ["C", "2i", 0.0824, 0.2895, 0.9337], ["C", "2i", 0.0952, 0.7716, 0.2317], ["C", "2i", 0.1053, 0.3127, 0.7394], ["C", "2i", 0.1165, 0.7981, 0.0364], ["C", "2i", 0.1338, 0.8263, 0.8311], ["C", "2i", 0.1456, 0.3066, 0.219], ["C", "2i", 0.1498, 0.8469, 0.6357], ["C", "2i", 0.1694, 0.3296, 0.0192], ["C", "2i", 0.1941, 0.3439, 0.8214], ["C", "2i", 0.2052, 0.8278, 0.1197], ["C", "2i", 0.2335, 0.8591, 0.9178], ["C", "2i", 0.2351, 0.8856, 0.7172], ["C", "2i", 0.4218, 0.9882, 0.6767], ["H", "2i", 0.1656, 0.7949, 0.296], ["H", "2i", 0.1928, 0.3549, 0.6524], ["H", "2i", 0.231, 0.8911, 0.5477], ["H", "2i", 0.3482, 0.4109, 0.8], ["H", "2i", 0.3588, 0.8956, 0.0961], ["H", "2i", 0.3737, 0.4277, 0.1087], ["O", "2i", 0.3254, 0.3945, 0.1929], ["O", "2i", 0.3322, 0.4186, 0.9911], ["O", "2i", 0.4097, 0.9334, 0.8905], ["N", "2i", 0.4319, 0.9249, 0.3685], ["Br", "2i", 0.1528, 0.2968, 0.4418]], "relaxed_in": "r²SCAN+rVV10", "starting_structure": "a measured one from the Crystallography Open Database"}, "values": {"refractive_index_at_long_wavelengths": 1.98, "electronic_permittivity": 3.92, "refractive_index_at_589_nm": 2.16, "refractive_index_at_589_nm_by_polarisation": {"at 45° from b": 1.55, "at 43° from a": 2.34, "at 13° from c": 2.46}, "birefringence_at_long_wavelengths": 0.677, "birefringence_at_589_nm": 0.915, "abbe_number": null, "onset_of_direct_absorption_at_1_per_μm_eV": 2.68, "onset_above_band_gap_eV": 0.45, "onset_of_direct_absorption_at_10_per_μm_eV": 2.69, "direct_absorption_at_589_nm_per_μm": 0, "efficiency_of_an_ideal_solar_cell_0.5_μm_thick_by_direct_absorption_percent": 7.4}, "ground_state": {"method": "r²SCAN+rVV10", "program": "dft", "energy_above_hull_meV_per_atom": 308, "magnetic_order": "none"}, "notes_on_the_results": {"notes": ["Every transition is moved up by 0.70 eV, which makes the least direct gap 2.68 eV, as in HSE06. The band gap in HSE06 is 2.23 eV, and without phonons nothing is absorbed between the two.", "The transition across r²SCAN+rVV10's least direct gap, at a point near k = (0.1, 0.18, 0.17), is weak: its Kane energy 2|p|²/m is 0.16 eV, as a mean over polarisations. The first transition at that point whose mean Kane energy is 1 eV or more lies 2.13 eV higher. But absorption is strong just above that gap, so the transition across the least direct gap doesn't describe the edge.", "Some polarisation reaches 1 per μm at 2.68 eV, and at 2.84 eV all of them do, a spread of 0.16 eV. The first polarisation lies at 17° from c and the last at 36° from a, 81° apart.", "Up to 10 eV, the mean ε₂, smoothed by 0.1 eV, has 6 peaks, of which the lowest in energy and the most prominent are 3.0 at 2.8 eV, 4.0 at 3.8 eV, 4.3 at 4.8 eV and 2.4 at 9.3 eV.", "The mean index rises by 0.3100 from 656 to 486 nm, for an Abbe number of 3.7, which doesn't count, since the crystal absorbs at or near those wavelengths.", "Sunlight (AM1.5G) offers 10.2 mA/cm² above the band gap of 2.23 eV, of which a film 500 nm thick on a mirror, with no reflection at its front, absorbs 4.2 by direct transitions. With only the radiative loss of a perfect absorber with that gap, a film's efficiency would be 7.4%. With so indirect a gap a real film also absorbs with a phonon's help, as silicon does, and could be far more efficient.", "The remaining notes are on the crystal's structure and ground state.", "In our tests on crystals of molecules, so narrow a gap in r²SCAN+rVV10 was typically 25 to 40% narrower than HSE06's, which may itself be too narrow."]}, "run_times": {"this_property": ["HSE06 single point with band energies (52 atoms, 24 k-points, bands at 6 k-points): 42 s on 32 vCPUs (Intel Xeon).", "r²SCAN+rVV10 single point with independent-particle optics (52 atoms, 30 k-points, 231 bands, k·p interpolation between the k-points): 68 s on 16 vCPUs (Intel Xeon).", "r²SCAN+rVV10 single point with independent-particle optics (52 atoms, 30 k-points, 1 k-point for the optics, 70 empty bands): 19 s on 16 vCPUs (AMD EPYC).", "Together these used 46 vCPU-minutes."]}}